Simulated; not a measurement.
{"formula": "SiO2", "space_group": "P6/mcc", "property": "orbital make-up of the electronic states", "method": {"name": "r²SCAN, with Löwdin's projections of the states", "program": "our DFT code", "known_error": "In our tests on 61 crystals, our DFT code and VASP agreed within 0.05 eV on a centre and 1 point on a share nine times in ten, but another choice of orbitals often changes a share by 10 to 60% of itself, and typically moves a centre by 0.1 eV, or by 0.3 for an early metal's d and 0.7 for a metal's p."}, "notes": ["Our DFT code projects the states on free atoms' orbitals, made orthogonal by Löwdin's method, and our own script averages over energy, so counts and shares are approximate.", "A shell's centre is the mean energy of the middle 80% of its filled states, over all its element's atoms, and its marks are the means around their 10% and 90% points. Its count includes its share of the bonds, so a formally empty shell has one too.", "What a shell has below the lowest energy that is counted, as in the 2s bands of N, O and F, is left out, so its count can be short.", "Energies are from the valence-band top, and states are counted down to −12 eV. A shell may have gaps between its marks, so its centre is a mean and needn't be a level. Weight in a distant band can pull a mark far out, and the centre too.", "The shares of the highest filled and the lowest empty state are means over any states that are degenerate with them. Those within 0.3 eV can differ, since a flatter band nearby can outweigh that state.", "The remaining notes are on the crystal's structure and ground state.", "The gap in r²SCAN is typically 20 to 30% too narrow, by our tests."], "caution": "Some of these results are doubtful; see the notes after them.", "structure": {"cell": {"a": 13.808, "c": 8.553}, "sites": [["Si", "24m", 0.1229, 0.4558, 0.1874], ["O", "12j", 0.3669, 0, 0.25], ["O", "12k", 0.2096, 0.4192, 0.25], ["O", "12k", 0.4202, 0.8404, 0.25], ["O", "12l", 0.1223, 0.4564, 0]], "relaxed_in": "r²SCAN", "starting_structure": "a calculated one from the Materials Project"}, "values": {"filled_shells": {"Si 3p": {"electrons_per_atom": 0.9, "centre_eV": -4.72, "lower_mark_eV": -7.0, "upper_mark_eV": -1.9}, "O 2p": {"electrons_per_atom": 5.2, "centre_eV": -2.84, "lower_mark_eV": -7.0, "upper_mark_eV": -0.5}}, "shares_within_0.3_eV_of_the_valence_band_top_percent": {"O 2p": 99, "the rest": 1}, "shares_within_0.3_eV_of_the_conduction_band_bottom_percent": {"Si 3p": 7, "O 2p": 3, "the rest": 90}, "shares_of_the_highest_filled_state_percent": {"O 2p": 99, "the rest": 1}, "shares_of_the_lowest_empty_state_percent": {"O 2p": 2, "the rest": 98}}, "ground_state": {"method": "r²SCAN", "program": "our DFT code", "energy_above_hull_meV_per_atom": 21, "magnetic_order": "none"}, "notes_on_the_results": {"notes": ["The rest of the states lies in shells that aren't named, such as most elements' outer s, or in no orbital, as between the atoms. At the conduction-band bottom it is so large that the named shells are a poor description.", "The remaining notes are on the crystal's structure and ground state.", "The crystal lies 21 meV per atom above another structure of this formula, a measured one (COD 9005017) in space group P3_221."]}, "run_times": {"this_property": ["Our DFT code, r²SCAN single point with density of states (72 atoms, 3×3×3 k-mesh, 175-point k-mesh for the density of states): 2.1 min on 16 vCPUs (AMD EPYC)."]}}